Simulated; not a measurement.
{"formula": "LaAg", "space_group": "Pm-3m", "property": "relaxed structure and ground state", "method": {"name": "HSEsol", "program": "dft", "in_general": "The crystal is relaxed with density functional theory in a plane-wave PAW code, using HSEsol, a hybrid of PBEsol with a quarter of exact exchange at short range, with spin. DFT starts from a learned potential's guess (PET-MAD or PET-OMat) where that lies near the starting structure, and from the starting structure too where the guess goes far. A few collinear magnetic orders are tried wherever a moment survives, and the relaxation keeps the starting symmetry unless such an order lowers it. All this is at 0 K, for perfectly ordered crystals, without zero-point energy, spin–orbit coupling, a Hubbard U or long-range dispersion forces. Here r²SCAN relaxes each crystal first and searches its magnetic orders. HSEsol then relaxes it again on a coarser k-mesh, and its energy is corrected to the usual mesh by the change that r²SCAN shows between the two. In HSE06, where we tested it, that leaves an error of about 2 meV per atom in an insulator, and up to 20 in a metal. Where both functionals give a crystal no moments and a gap of over 0.15 eV, and r²SCAN shows that the coarser mesh displaces its structure, that is corrected in the same way.", "caveats": ["HSEsol keeps HSE06's screening length, which HSE06's authors chose partly by its agreement with 13 solids' measured band gaps."]}, "notes": ["HSEsol began from r²SCAN's result, and ran on a coarser k-mesh. Its energy is corrected to the usual mesh by the change that r²SCAN shows between the two, which in a metal leaves it uncertain by 5 to 20 meV per atom."], "structure": {"cell": {"a": 3.789}, "sites": [["La", "1a", 0, 0, 0], ["Ag", "1b", 0.5, 0.5, 0.5]], "relaxed_in": "HSEsol", "starting_structure": "a calculated one from the Materials Project", "before_relaxation": {"space_group": "Pm-3m", "cell": {"a": 3.811}, "sites": [["La", "1a", 0, 0, 0], ["Ag", "1b", 0.5, 0.5, 0.5]]}}, "values": {"volume_Å3_per_atom": 27.19, "density_g_per_cm3": 7.54, "formation_energy_eV_per_atom": -0.256, "band_gap_eV": 0.0, "magnetic_order": "none"}, "notes_on_the_results": {"notes": ["Relaxed LaAg: space group Pm-3m, 2 atoms in the primitive cell, 27.19 Å³ per atom, 7.54 g/cm³", "Neighbours: La has 8 Ag at 3.28 Å and 6 La at 3.79 Å. Ag has 8 La at 3.28 Å and 6 Ag at 3.79 Å.", "Formation energy: −0.256 eV per atom, from double hcp La (space group P6_3/mmc) and fcc Ag (space group Fm-3m).", "Magnetism: no moments. No lower state with moments came from a search in r²SCAN.", "r²SCAN had relaxed the crystal to 27.79 Å³ per atom.", "Band gap (HSEsol): none, so it is a metal."]}, "run_times": {"this_calculation": ["The learned potential PET-MAD, first guess at the structure, which DFT may not use (2 atoms): 10 s on 4 vCPUs (AMD EPYC).", "r²SCAN single point, 11 runs: from 1 s (2 atoms, 11×11×11 k-mesh, light settings) to 12 s (4 atoms, 512 k-points, spin-polarised, light settings) on 4 vCPUs, summing to 59 s.", "r²SCAN relaxation, 2 runs (2 atoms, 4 steps): 11 s (13×13×13 k-mesh) and 17 s (4,000 k-points) on 4 vCPUs (Intel Xeon 6975P-C).", "HSEsol relaxation (2 atoms, 864 k-points, 4 steps): 83 s on 16 vCPUs (AMD EPYC).", "Together these used 29 vCPU-minutes."]}}